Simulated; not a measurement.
{"formula": "Mg5In2Si2", "space_group": "Cmce", "property": "optical response and colour of a metal", "method": {"name": "r²SCAN", "program": "dft", "known_error": "In our tests on 21 metals, its reflectance near 633 nm missed the measured one by 4 percentage points in the median, but by 19 to 28 in copper, TiN and AuAl₂, and in an earlier test by 38 in VN."}, "notes": ["The spectrum is that of independent particles, without local fields or spin–orbit coupling. The free electrons' damping isn't calculated, but taken as 0.1 eV. The transitions between bands are smeared by 0.1 eV, and their lifetimes, which would smooth peaks and dips, are left out.", "A reflectance is a flat surface's at normal incidence, and the colour is that of its mirror reflection in daylight. They and ε are means over polarisations. The film is free-standing and has that mean ε, and the sunlight is AM1.5G. The sphere is far smaller than the wavelength, and a value for a range is a mean over photon energy. The dip is the lowest clear local minimum from 390 to 750 nm, and its place is only rough.", "The lowest plasmon is taken as the first energy at which ε₁ rises through zero with an ε₂ under 2, or under 5 if that zero is sharp. The strongest peak of energy loss can lie far higher. Over 8 eV ε₁ often grazes zero, so the plasmon can be many eV wide, and another zero could have counted. Its energy hasn't been tested against measurement."], "structure": {"cell": {"a": 16.694, "b": 6.757, "c": 6.752}, "sites": [["Mg", "4a", 0, 0, 0], ["Mg", "16g", 0.1198, 0.1807, 0.3186], ["In", "8d", 0.2322, 0, 0], ["Si", "8f", 0, 0.1219, 0.6216]], "relaxed_in": "r²SCAN", "starting_structure": "a calculated one from the Alexandria database"}, "values": {"unscreened_plasma_energy_of_free_electrons_eV": 4.4, "least_unscreened_plasma_energy_over_polarisations_eV": 2.83, "polarisation_of_plasmon_and_onset": "along c", "lowest_plasmon_eV": 12.77, "interband_onset_eV": null, "reflectance_percent": {"450 nm": 68, "550 nm": 62, "633 nm": 66, "650 nm": 68}, "permittivity_at_633_nm": {"ε1": -11, "ε2": 26}, "dip_in_reflectance": {"wavelength_nm": 560, "reflectance_percent": 61}, "interband_ε2": {"0.5 eV": 58, "0.75 eV": 51, "1 eV": 42, "1.25 eV": 49, "1.5 eV": 45, "2 eV": 25, "3 eV": 17, "5 eV": 3.3}, "plasmonic_quality_−ε1/ε2_at_633_nm": 0.41, "colour_CIELAB": {"L*": 84, "a*": 2, "b*": -4, "C*": 5}, "sunlight_absorbed_by_an_opaque_piece_percent": 31, "daylight_through_a_10_nm_film_percent": 16, "width_of_hyperbolic_range_eV": 0.0, "absorption_of_a_small_sphere_in_water_um2_per_um3": {"400 to 700 nm": 10, "700 to 1350 nm": 3.0}, "mean_interband_ε2_from_800_to_2500_nm": 48}, "ground_state": {"method": "r²SCAN", "program": "dft", "energy_above_hull_meV_per_atom": 77, "magnetic_order": "none"}, "notes_on_the_results": {"notes": ["The free electrons' plasma energy is 4.40 eV (2.8 along a, 5.0 along b and 5.1 along c). The plasmon is given for light polarised along c, where the crystal conducts best. With the transitions between bands, the lowest plasmon lies at 12.77 eV, where that polarisation's ε₁ rises through zero and ε₂, with the free electrons' part, is 0.11.", "For light polarised along c, the ε₂ of the transitions between bands is already over 1 at 0.3 eV, the lowest energy that is looked at, so no onset is given. A clear window, in which it stays under 1 just above the plasmon, is looked for only where the plasmon lies under 5 eV.", "At 633 nm, depending on the polarisation, it reflects 68% along a, 66% along b and 64% along c, a contrast of 4 points.", "The absorption of a small sphere of it in water has no strong, clear peak between 0.5 and 5 eV, but rises to 99 μm² per μm³ by 5 eV. The sphere's plasmon needs ε₁ near −3.5 and a small ε₂.", "From 0.50 eV to 1.47 eV, ε₁ is negative for one polarisation and positive for another. But to count as hyperbolic it has to be larger in size than ε₂ in both, and no such range is 0.05 eV wide. Within that stretch it comes nearest at 0.92 eV, where ε is 30 + 33i along a, −24 + 55i along b and −25 + 54i along c."]}, "run_times": {"this_property": ["r²SCAN single point with independent-particle optics (18 atoms, 160 k-points, 80-point k-mesh for the optics, 193 bands, k·p interpolation between the k-points): 38 s on 16 vCPUs (AMD EPYC)."]}}